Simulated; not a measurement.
{"formula": "LiEu4B3N6", "space_group": "Im-3m", "property": "magnetic moments under pressure", "method": {"name": "r²SCAN, from cells of slightly less and more volume with the shape and atoms relaxed, at 0 K", "program": "dft", "known_error": "In our tests of r²SCAN on three strongly magnetic metals, the net moment's fall with pressure was within 12% of the measured one in two of them, but three times too small in YFe₂, and in 29 crystals whose d ln m/d ln V was 1 or more, another meta-GGA found no magnetic order in half, and typically differed by a factor of two in the rest."}, "notes": ["The remaining notes are on the crystal's structure and ground state.", "r²SCAN can make the volume of a compound of divalent Eu 5% too small.", "r²SCAN can choose the wrong magnetic order in a metal."], "caution": "The crystal's structure or ground state is in some doubt; see the notes after the results.", "values": {"log_moment_slope_with_log_volume": 0.01, "hydrostatic_bulk_modulus_GPa": 82.1}, "structure": {"cell": {"a": 7.323}, "sites": [["Li", "2a", 0, 0, 0], ["Eu", "8c", 0.25, 0.25, 0.25], ["B", "6b", 0, 0.5, 0.5], ["N", "12e", 0.3163, 0, 0]], "relaxed_in": "r²SCAN", "starting_structure": "a measured one from the Crystallography Open Database"}, "ground_state": {"method": "r²SCAN", "program": "dft", "energy_above_hull_meV_per_atom": 0, "magnetic_order": "ferromagnetic"}, "notes_on_the_results": {"notes": ["With 2% less and more volume (steps of 0.02 in ln V), and the shape and atoms relaxed, in the same magnetic order, the pressure changes by +1.72 and −1.57 GPa, which is a bulk modulus of 82.1 GPa.", "The integral of the spin density's size, which is 2.04 μB per atom, changes by −0.02% when squeezed and by +0.02% when stretched, so d ln m/d ln V is 0.01. The net moment doesn't change.", "The remaining notes are on the crystal's structure and ground state.", "r²SCAN puts europium's filled 4f states too high, which often closes a gap, and then makes its magnetic order unreliable. In that functional the crystal's electrons nearly fill whole bands, so the real one may well be a semiconductor."]}, "run_times": {"this_property": ["r²SCAN relaxation in a fixed cell, 3 runs (14 atoms, 8×8×8 k-mesh, spin-polarised): from 12 s to 20 s (both of those: 3 steps) on 16 vCPUs (AMD EPYC), summing to 45 s."]}}